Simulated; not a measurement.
{"formula": "RbMnP2O7", "space_group": "P2_1/c", "property": "electric field gradients and quadrupole couplings", "method": {"name": "r²SCAN+U (U = 1.7 eV on Mn)", "program": "dft", "known_error": "In our tests on 74 crystals, none a known magnet or with a U, 83 quadrupole couplings lay typically 10% from the measured ones, but small ones can be far off, and in four salts with nearly degenerate d orbitals Fe's Mössbauer splittings were mostly 1.6 to 3 times too large."}, "notes": ["The gradients are for atoms at rest. Vzz is the tensor's principal value of largest size. A coupling is the size of eQVzz/h, for the isotope's tabulated quadrupole moment Q (Stone, IAEA, INDC(NDS)-0833, 2021). A site's number counts its element's sites in the structure's order.", "The gradients are those of the magnetic state, whose order, uneven filling of the orbitals or slight distortion can give a site a gradient or an asymmetry that the structure's symmetry forbids. Where it makes a site's atoms differ, the largest is given. An NQR line leaves out the hyperfine field of that order, which would split it.", "The remaining notes are on the crystal's structure and ground state.", "In our tests on oxides, the gap in r²SCAN with a U missed measured ones by 0.5 eV on average, and was about as often too wide as too narrow.", "r²SCAN+U can choose the wrong magnetic order, or give one to a crystal that really has none."], "caution": "Some of these results are doubtful; see the notes after them.", "values": {"sites": {"Rb": {"Vzz_1e21_V_per_m2": 3.66, "asymmetry": 0.92, "isotope": "87Rb", "quadrupole_coupling_size_MHz": 11.8, "highest_NQR_line_MHz": 6.69}, "Mn": {"Vzz_1e21_V_per_m2": -5.82, "asymmetry": 0.23, "Vzz_axis": "towards a neighbouring O", "isotope": "55Mn", "quadrupole_coupling_size_MHz": 46.5, "highest_NQR_line_MHz": 13.8}, "P1": {"Vzz_1e21_V_per_m2": 4.88, "asymmetry": 0.74}, "P2": {"Vzz_1e21_V_per_m2": 5.56, "asymmetry": 0.47}, "O1": {"Vzz_1e21_V_per_m2": 9.93, "asymmetry": 0.37, "isotope": "17O", "quadrupole_coupling_size_MHz": 6.14, "highest_NQR_line_MHz": 1.8}, "O2": {"Vzz_1e21_V_per_m2": 9.69, "asymmetry": 0.5, "isotope": "17O", "quadrupole_coupling_size_MHz": 6.0, "highest_NQR_line_MHz": 1.72}, "O3": {"Vzz_1e21_V_per_m2": 9.34, "asymmetry": 0.21, "isotope": "17O", "quadrupole_coupling_size_MHz": 5.78, "highest_NQR_line_MHz": 1.72}, "O4": {"Vzz_1e21_V_per_m2": 9.14, "asymmetry": 0.11, "isotope": "17O", "quadrupole_coupling_size_MHz": 5.66, "highest_NQR_line_MHz": 1.69}, "O5": {"Vzz_1e21_V_per_m2": 12.5, "asymmetry": 0.56, "isotope": "17O", "quadrupole_coupling_size_MHz": 7.73, "highest_NQR_line_MHz": 2.2}, "O6": {"Vzz_1e21_V_per_m2": 10.1, "asymmetry": 0.42, "isotope": "17O", "quadrupole_coupling_size_MHz": 6.22, "highest_NQR_line_MHz": 1.81}, "O7": {"Vzz_1e21_V_per_m2": 10.1, "asymmetry": 0.55, "isotope": "17O", "quadrupole_coupling_size_MHz": 6.25, "highest_NQR_line_MHz": 1.78}}}, "structure": {"cell": {"a": 7.395, "b": 9.727, "c": 8.714, "beta": 105.44}, "sites": [["Rb", "4e", 0.1815, 0.1874, 0.0436], ["Mn", "4e", 0.2363, 0.6008, 0.2567], ["P", "4e", 0.131, 0.5952, 0.8312], ["P", "4e", 0.4341, 0.6311, 0.69], ["O", "4e", 0.0121, 0.5029, 0.2732], ["O", "4e", 0.0868, 0.7381, 0.7544], ["O", "4e", 0.1441, 0.5922, 0.0038], ["O", "4e", 0.3259, 0.6038, 0.5218], ["O", "4e", 0.3298, 0.5497, 0.805], ["O", "4e", 0.3653, 0.0758, 0.7625], ["O", "4e", 0.4447, 0.7173, 0.2439]], "relaxed_in": "r²SCAN+U (U = 1.7 eV on Mn)", "starting_structure": "a calculated one from the Materials Project"}, "ground_state": {"method": "r²SCAN+U", "program": "dft", "energy_above_hull_meV_per_atom": 0, "magnetic_order": "antiferromagnetic"}, "notes_on_the_results": {"notes": ["By Löwdin's projections, Mn's d orbitals hold 4.92 electrons, and dxy + dx²−y² − (dxz + dyz)/2 − dz² is −0.46, with z along the axis of Vzz. These counts move charge from anions to cations, so they compare only between sites with like neighbours, and to about 0.03 electron. A positive imbalance makes Vzz more positive, but uneven p orbitals, which aren't counted, often outweigh it.", "Where the asymmetry is near 1, Vzz's sign and axis say little.", "The remaining notes are on the crystal's structure and ground state.", "The electrons with a U may settle in several states, and this is the lowest that a search found in this cell."]}, "run_times": {"this_property": ["r²SCAN+U single point with electric field gradients (44 atoms, 72 k-points, spin-polarised): 1.9 min on 16 vCPUs (AMD EPYC).", "r²SCAN+U single point (44 atoms, 72 k-points, spin-polarised): 2.4 min on 16 vCPUs (AMD EPYC).", "Together these used 69 vCPU-minutes."]}}